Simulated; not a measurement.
{"formula": "Ti3Ir3Al2", "space_group": "R3m", "property": "Mössbauer parameters", "of": {"nucleus": "193Ir"}, "method": {"name": "r²SCAN", "program": "dft", "known_error": "These runs use the DFT code's usual PAW data, as the ground state did."}, "notes": ["The hyperfine field rests on the calculated magnetic order, leaves out its orbital and dipolar parts, which can be as large, and isn't given as a value. It has hardly been tested at this nucleus, and may be several times off.", "Spin–orbit coupling is left out, which can move the gradients at and beside Ir. In our tests it moved some heavy elements' by next to nothing, and Bi's in Bi₂Se₃ by over half.", "The gradients are those of the magnetic state, whose order, uneven filling of the orbitals or slight distortion can give a site a gradient or an asymmetry that the structure's symmetry forbids.", "The remaining notes are on the crystal's structure and ground state.", "r²SCAN can choose the wrong magnetic order, or give one to a crystal that really has none."], "caution": "The crystal's structure or ground state is in some doubt; see the notes after the results.", "structure": {"cell": {"a": 4.342, "c": 21.417}, "sites": [["Ti", "3a", 0, 0, 0], ["Ti", "3a", 0, 0, 0.1258], ["Ti", "3a", 0, 0, 0.5021], ["Ir", "3a", 0, 0, 0.3756], ["Ir", "3a", 0, 0, 0.6262], ["Ir", "3a", 0, 0, 0.8762], ["Al", "3a", 0, 0, 0.2532], ["Al", "3a", 0, 0, 0.7477]], "relaxed_in": "r²SCAN", "starting_structure": "a calculated one from the Alexandria database"}, "values": {"sites": {"Ir1": {"isomer_shift_mm_per_s": 0.59, "quadrupole_splitting_mm_per_s": -0.09, "Vzz_1e21_V_per_m2": -0.56, "asymmetry": 0, "Vzz_axis": "along c (along its bonds to Al and Ti)", "contact_hyperfine_field_T": null}, "Ir2": {"isomer_shift_mm_per_s": 0.22, "quadrupole_splitting_mm_per_s": 0.28, "Vzz_1e21_V_per_m2": 1.83, "asymmetry": 0, "Vzz_axis": "along c (along its bonds to Al and Ti)", "contact_hyperfine_field_T": null}, "Ir3": {"isomer_shift_mm_per_s": 0.56, "quadrupole_splitting_mm_per_s": -0.11, "Vzz_1e21_V_per_m2": -0.72, "asymmetry": 0, "Vzz_axis": "along c (along its bonds to Al and Ti)", "contact_hyperfine_field_T": null}}, "mean_isomer_shift_mm_per_s": 0.46}, "ground_state": {"method": "r²SCAN", "program": "dft", "energy_above_hull_meV_per_atom": 19, "magnetic_order": "antiferromagnetic"}, "notes_on_the_results": {"notes": ["The parameters are for atoms at rest. Velocities are for the γ ray of 73 keV. The splitting has the sign of eQVzz, for the ground level's tabulated quadrupole moment Q of +751 mb (Stone, IAEA, INDC(NDS)-0833, 2021). A site's number counts its element's sites in the structure's order.", "At Ir1 the calculation gives a contact hyperfine field of size 43.3 T.", "At Ir2 the calculation gives a contact hyperfine field of size 5.0 T.", "At Ir3 the calculation gives a contact hyperfine field of size 38.0 T.", "By Löwdin's projections in the DFT code, Ir1's d orbitals hold 8.06 electrons, and dxy + dx²−y² − (dxz + dyz)/2 − dz² is −0.01, with z along the axis of Vzz; Ir2's d orbitals hold 8.09 electrons, and dxy + dx²−y² − (dxz + dyz)/2 − dz² is −0.03, with z along the axis of Vzz; Ir3's d orbitals hold 8.04 electrons, and dxy + dx²−y² − (dxz + dyz)/2 − dz² is 0.00, with z along the axis of Vzz. These counts move charge from anions to cations, so they compare only between sites with like neighbours, and to about 0.03 electron. A positive imbalance makes Vzz more positive, but uneven p orbitals, which aren't counted, often outweigh it.", "The isomer shift is against Ir metal, from the density at the nucleus by a straight line that is fitted to the measured shifts of 7 sites. So few sites make the known error itself unsure, and five of them are complex ions, which we calculated in salts of our own choice.", "The remaining notes are on the crystal's structure and ground state.", "Calculated moments can open a gap as narrow as this crystal's in one that is really a metal, as r²SCAN's do in TaSe₂, though a real gap may also be wider."]}, "run_times": {"this_property": ["r²SCAN single point with electric field gradients (16 atoms, 968 k-points, spin-polarised): 52 s on 16 vCPUs (Intel Xeon).", "r²SCAN single point with electric field gradients on a coarser k-mesh as a check (16 atoms, 432 k-points, spin-polarised): 72 s on 4 vCPUs (Intel Xeon).", "r²SCAN single point (16 atoms, 432 k-points, spin-polarised): 36 s on 16 vCPUs (AMD EPYC).", "Together these used 28 vCPU-minutes."]}}